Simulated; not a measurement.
{"step": "Al(CH3)2Cl2* → Al(CH3)2Cl* + Cl*", "face": "η₂-CuAl(001)", "about": "Part of a network of reactions for the thermal atomic layer deposition of CuAl on itself. The slab was cut from the crystal at rev-vdW-DF2's lattice (a = 12.064, b = 4.085, c = 6.914 Å), and is 11.3 Å thick, with its lowest 70% of atoms held and Al and Cu outermost. That cell is monoclinic, with β = 124.9°. In rev-vdW-DF2 it had the lowest surface energy of 43 endings of 6 low-index faces that aren't polar, each in its smallest cell, at chemical potentials midway between those of the film's equilibria with its two neighbouring solids. In rev-vdW-DF2's tests of this slab with Cl, CO and an adatom, a finer k-mesh than the energies' moved an energy of adsorption by up to 0.02 eV (1.6%), a wider cell (where the site was the same) by 0.01 eV (1.1%), and more held layers by 0.05 eV (3.6%), where the percentages are of those energies' mean size. The film is taken to be this form of the crystal, though it may grow in another, or be amorphous.", "method": "Plane-wave PAW DFT in our DFT code. rev-vdW-DF2 made the structures and vibrations, from starts that learned potentials proposed, and r²SCAN+rVV10, optB88-vdW and RPBE are single points on those structures. optB88-vdW is close kin to rev-vdW-DF2, so their agreement shows little, and RPBE has no dispersion, so it binds large fragments too weakly. A star marks what is adsorbed. Each fragment is alone in its cell on a clean face, where a film that grows is crowded and rough. Energies are electronic, with no zero-point energy unless they say so. The slab is Al60Cu55, with its lowest 80 atoms held, in a cell of 1.23 nm² by 30 Å, with a dipole correction. Its k-mesh is 2×2 shifted for structures and 3×3 shifted for energies, which are extrapolated from a Gaussian smearing of 0.2 eV. Each energy had a search for lower electronic states. rev-vdW-DF2's also tested for a magnet, and the other methods have spin only where it found one. Wavenumbers are with the slab held still, so by the reduced mass the stretch of a bond to one of its atoms is too low, by up to about half where that atom is much the lighter. Reactants and products are each at their lowest found, and apart, from runs that aren't among those timed here. For a metal complex that any cycle doses, a whole silane, H2, O2, O3 and N2O, that is only among the forms in which it lands from the gas. Atoms count as bonded within 1.22 times the sum of their covalent radii plus 0.1 Å, and hollows of different stacking aren't told apart.", "search": "The learned potential PET-MAD began 18 scans and 40 guesses with the bonds half made, and refined the lowest, which it also tried at 24 other places. Another learned potential climbed from 32 copies of the lowest tops. DFT tried 3 of the lowest paths, and a lower one may exist. Moves between sites and conformers are taken to be faster than the step. One calculator jumped between all these structures, which is the likely cause of any warning on its trajectory's energy.", "known_errors": ["Against 15 barriers of small molecules on Ru, Rh, Ir and NiAl, derived from measurements (three are those of functionals that match molecular beams, one of them RPBE), the mean absolute error was 0.41 eV (46% of the mean size) in rev-vdW-DF2, 0.50 (55%) in r²SCAN+rVV10, 0.35 (39%) in optB88-vdW and 0.16 (18%) in RPBE. On average rev-vdW-DF2 put the 7 from the gas 0.56 eV (77%) too low, the 5 splittings on the surface 0.29 eV (31%) too low and the 3 recombinations 0.28 eV (22%) too high. In rev-vdW-DF2, 29 differences between them of over 0.2 eV (0.87 on average) were 58% off, and 86% had the right sign. So rev-vdW-DF2 missed our pass mark (0.2 eV and 25%, with differences under 50% off and 85% right in sign). RPBE met it. Trends between faces are barely tested. No measured case had a halogen, a precursor or a large ligand, or was on Mo or a silicide.", "In all 26 whole reactions that were checked against tabulated enthalpies (of metal halides, carbonyls and RuO₄), all four methods put the way from the gaseous precursor to the film too far uphill, by a mean 1.6 to 1.9 eV a molecule (47% to 57% of the mean size). Their spread doesn't show this error, and how it's shared among the steps is unknown.", "A random 162 steps were searched again on PET-MAD alone, about three times as hard and from another seed. In rev-vdW-DF2 its top was over 0.1 eV lower (about 14% of a typical barrier) in 24, and that much higher in 11. Only 10 of the lower ones were converged saddles that lead to the products, and those were at most 0.5 eV lower.", "As a test of the program alone, VASP made r²SCAN+rVV10 single points on the same structures for 1099 steps of smaller fragments without spin. Its barriers differed from our DFT code's by a mean 0.004 eV (0.6% of their mean size), and by at most 0.03."], "outcome": "On the lowest proposed path DFT found no saddle, and its start relaxed straight to the products. The top is no stationary point: DFT relaxed it with its reacting coordinates held where PET-MAD's path was highest, and with springs on any other bond within the adsorbate that was about to part.", "top_above_the_reactants_eV": {"r²SCAN+rVV10": -0.1, "optB88-vdW": 0.01, "RPBE": 0.14}, "reaction_energy_eV": {"rev-vdW-DF2": -0.19, "r²SCAN+rVV10": -0.29, "optB88-vdW": -0.13, "RPBE": -0.13, "range": "0.16 eV, 86% of their mean size (0.16 eV without RPBE)", "signs": "agree"}, "rates": {"about": "By transition-state theory, at kT/h over the highest in free energy of the top and the two sides, with no tunnelling, diffusion or count of equivalent paths. Where two fragments meet, a constant is per site, and is to be multiplied by both coverages. The adsorbate's atoms vibrate harmonically on a rigid slab, with imaginary modes and those under 50 cm⁻¹ raised to that, which understates the entropy of what is loosely bound.", "°C": [200, 300, 400], "forward": {"rev-vdW-DF2_zero_point_change_to_the_top_eV": -0.02, "rev-vdW-DF2_prefactor_over_the_top_at_300_°C_per_s": "8.8e+11", "log10_rate_constant_per_s": {"rev-vdW-DF2": [12.7, 12.6, 12.5], "r²SCAN+rVV10": [13.0, 13.0, 12.9], "optB88-vdW": [12.1, 12.1, 12.1], "RPBE": [10.6, 10.9, 11.0], "range": [2.4, 2.1, 1.9], "range_without_RPBE": [0.9, 0.9, 0.8]}}, "backward": {"rev-vdW-DF2_zero_point_change_to_the_top_eV": -0.01, "rev-vdW-DF2_prefactor_over_the_top_at_300_°C_per_s": "3.1e+12", "log10_rate_constant_per_s": {"rev-vdW-DF2": [11.0, 11.3, 11.5], "r²SCAN+rVV10": [10.4, 11.0, 11.2], "optB88-vdW": [11.1, 11.4, 11.6], "RPBE": [9.6, 10.1, 10.5], "range": [1.5, 1.3, 1.1], "range_without_RPBE": [0.7, 0.4, 0.4]}}}, "in_rev-vdW-DF2": {"apart": {"Al(CH3)2Cl2*": "Cl to 1 Al (×2)", "Al(CH3)2Cl*": "Al to 2 Al and 1 Cu; C to 1 Al; Cl to 1 Al", "Cl*": "Cl to 1 Al"}, "along_the_path": {"top": {"eV_against_the_top_on_the_structures_mesh": 0.0, "parting_Al1–Cl11_Å": 2.81, "bonded": "Al to 1 Al and 1 Cu; C to 1 Al; Cl to 1 Al (×2)"}, "after": {"eV_against_the_top_on_the_structures_mesh": -0.06, "parting_Al1–Cl11_Å": 3.47, "bonded": "Al to 2 Al and 1 Cu; C to 1 Al; Cl to 1 Al (×2)"}}, "at_the_top": {"bonds_to_the_slab_Å": {"Al1–Cu(s)": [2.41], "Al1–Al(s)": [2.73], "C2–Al(s)": [2.2], "Cl10–Al(s)": [2.25], "Cl11–Al(s)": [2.24]}, "own_bonds_Å": {"Al1–C2": 2.17, "Al1–C6": 1.96, "Al1–Cl10": 2.71, "Al1–Cl11": 2.81}, "bader_charge_e": -1.17, "bader_charges_e": {"Al1": 2.03, "C2": -0.91, "C6": -0.69, "Cl10": -0.86, "Cl11": -0.85}, "work_function_eV": {"clean": 4.09, "with_it": 4.43}, "d_band_centre_of_the_bonded_atoms_when_clean_eV": -3.45, "largest_move_of_a_slab_atom_Å": 0.33, "wavenumbers_cm-1": "68i 53 64 71 75 84 107 144 166 168 198 203 252 270 284 398 485 623 632 674 699 1178 1195 1372 1383 1397 1405 2894 2937 2940 3001 3012 3032", "structure_Å": "Al1 0.00 0.00 2.22; C2 -0.57 2.08 2.38; H3 -1.47 1.97 3.01; H4 0.32 2.18 3.03; H5 -0.64 3.10 1.94; C6 0.34 -0.67 4.03; H7 0.96 0.04 4.60; H8 -0.60 -0.84 4.58; H9 0.88 -1.62 3.98; Cl10 -2.48 -1.07 2.35; Cl11 2.73 0.64 2.25; Cu(s) 0.16 -0.56 -0.12; Al(s) -0.82 1.68 0.23; Al(s) -2.31 -0.79 0.13; Al(s) 2.64 -0.27 0.21"}}, "notes": ["Another path has a saddle in rev-vdW-DF2, at +0.44 eV from this top.", "In rev-vdW-DF2, r²SCAN+rVV10 the top lies below the reactants or the products, so the barrier is only the rise to the higher of those."], "run_times": ["a search for a fragment's poses with the learned potential PET-MAD (126 atoms): 1,013 s on 16 vCPUs (AMD EPYC).", "a search for a step's saddles with the learned potential PET-MAD (126 atoms): 1,381 s on 16 vCPUs (AMD EPYC).", "rev-vdW-DF2 search for a saddle and its ends in our DFT code, with the learned potential PET-MAD choosing the steps, 2 runs (126 atoms): 671 to 930 s each on 16 vCPUs (AMD EPYC, Intel Xeon).", "rev-vdW-DF2 relaxation of a slab in our DFT code (115 atoms): 109 s on 16 vCPUs (Intel Xeon).", "rev-vdW-DF2 single point on a slab in our DFT code, with a search for lower electronic states, 3 runs (115 to 126 atoms): 36 to 611 s each on 16 vCPUs (AMD EPYC).", "r²SCAN+rVV10 single point on a slab in our DFT code, with a search for lower electronic states, 2 runs (115 to 126 atoms): 228 to 376 s each on 16 vCPUs (AMD EPYC, Intel Xeon).", "optB88-vdW single point on a slab in our DFT code, with a search for lower electronic states, 2 runs (115 to 126 atoms): 89 to 135 s each on 16 vCPUs (AMD EPYC, Intel Xeon).", "RPBE single point on a slab in our DFT code, with a search for lower electronic states, 2 runs (115 to 126 atoms): 68 to 85 s each on 16 vCPUs (AMD EPYC).", "searches for saddles and their ends with a learned potential, and not DFT (126 atoms): 17 s on one shared H100.", "rev-vdW-DF2 force constants of an adsorbate by finite differences in our DFT code, 2 runs (126 atoms): 1,517 to 1,771 s each on 16 vCPUs (AMD EPYC, Intel Xeon)."]}